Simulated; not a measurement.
{"formula": "Ba2RhN", "space_group": "P4/mmm", "property": "relaxed structure and formation energy", "method": {"name": "r²SCAN+rVV10", "program": "dft"}, "notes": ["A learned potential took the relaxation's first steps, and DFT finished it. No distortion of lower symmetry was looked for, except any that an order of spins or orbitals brings, so the crystal may be unstable against one.", "The hull is built from a list of measured and predicted phases of these elements, in the same method. Most of those were relaxed by a learned potential and then loosely by DFT, which in a few left the potential's cell as it was.", "In our tests the cohesive energies of 22 transition metals missed by 0.4 eV per atom on average, and a compound carries its elements' errors in proportion.", "The states at the Fermi level are averaged over about 0.1 eV.", "The formation energy is relative to bcc Ba, fcc Rh and N₂ molecules.", "Our list of phases has no other structure of this formula, so none was compared."], "caution": "Some of these results are doubtful; see the notes after them.", "structure": {"cell": {"a": 5.654, "c": 3.792}, "sites": [["Ba", "2e", 0, 0.5, 0.5], ["Rh", "1a", 0, 0, 0], ["N", "1b", 0, 0, 0.5]], "relaxed_in": "r²SCAN+rVV10", "before_relaxation": {"source": "a calculated one from the Alexandria database", "space_group": "P4/mmm", "cell": {"a": 5.744, "c": 3.849}, "sites": [["Ba", "2e", 0, 0.5, 0.5], ["Rh", "1a", 0, 0, 0], ["N", "1b", 0, 0, 0.5]]}}, "values": {"formation_energy_eV_per_atom": -0.545, "energy_above_hull_meV_per_atom": 5, "cohesive_energy_eV_per_atom": 4.31, "band_gap_eV": 0.0, "states_at_fermi_level_per_eV_per_atom": 0.61, "unenhanced_sommerfeld_coefficient_mJ_per_K2_per_mol_of_atoms": 1.43, "density_g_per_cm3": 5.37, "volume_Å3_per_atom": 30.3, "magnetic_order": "ferromagnetic", "kind_of_order_is_decided_in_this_method": false, "net_moment_μB_per_formula_unit": 0.49, "dimensions_of_bonding": 3, "is_polar": false, "nearest_neighbours_Å": {"Rh–N": 1.9, "Ba–N": 2.83}, "neighbours": {"Ba": "2 N at 2.83 Å (180° apart) and 4 Rh at 3.40 Å", "Rh": "2 N at 1.90 Å (180° apart) and 8 Ba at 3.40 Å", "N": "2 Rh at 1.90 Å (180° apart) and 4 Ba at 2.83 Å [NRh₂Ba₄ octahedron]"}, "shortest_distances_of_other_pairs_Å": {"Ba–Ba": 3.79, "Rh–Rh": 3.79}, "lowest_mixture_of_other_formulas": [{"formula": "Ba5Rh3N3", "space_group": "P-62m", "share_of_atoms": 0.825, "formation_energy_eV_per_atom": -0.585, "structure_is_by_analogy": true}, {"formula": "Ba3Rh", "space_group": "C2/m", "share_of_atoms": 0.1, "formation_energy_eV_per_atom": -0.191, "structure_is_by_analogy": true}, {"formula": "Ba2N", "space_group": "R-3m", "share_of_atoms": 0.075, "formation_energy_eV_per_atom": -0.637, "structure_is_from": "the Materials Project"}], "energy_above_that_mixture_meV_per_atom": 5}, "notes_on_the_results": {"notes": ["The relaxed crystal is itself among the listed phases, one from Alexandria.", "The magnetic order is undecided, since no order with opposed spins was tried. DFT often gives a metal weak moments that the real one lacks, so this one's may not be real."], "on_the_method": {"known_error": "On compounds with a large volume per atom in our tests, it missed measured formation enthalpies by 0.06 eV per atom and volumes by 1.7% on average. Its competing phases and elements may have used any of our builds. Put on one zero, their energies agreed within 0.13 meV per atom in nine of ten, but about one magnetic run in fifty ended in another state."}}, "run_times": {"relaxation_and_ground_state": ["The learned potential PET-MAD, first guess at the structure, which DFT may not use (4 atoms): 13 s on 4 vCPUs (AMD EPYC).", "r²SCAN+rVV10 single point, 4 runs (4 atoms): from 7 s (350 k-points, light settings) to 11 s (350 k-points, spin-polarised, light settings) on 4 vCPUs (AMD EPYC), summing to 37 s.", "r²SCAN+rVV10 relaxation, 3 runs (4 atoms): from 10 s (300 k-points, spin-polarised, 5 steps) to 18 s (1,764 k-points, spin-polarised, 4 steps) on 16 vCPUs (AMD EPYC), summing to 38 s.", "r²SCAN+rVV10 single point with band energies (4 atoms, 1,764 k-points, bands at 194 k-points, spin-polarised): 13 s on 16 vCPUs (AMD EPYC).", "Together these used 17 vCPU-minutes."]}}